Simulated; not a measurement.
{"material": "amorphous Si₃₇Ge₂₉Te₃₄", "family": "selector and phase-change alloys", "design": {"base": "Ge", "second": "Te", "second_percent": 34, "third": "Si", "third_percent": 37, "fourth": null, "fourth_percent": 0}, "nominal_atomic_percent": {"Ge": 29.0, "Si": 37.0, "Te": 34.0}, "method": "One cell of this glass, which learned potentials quenched from the melt and DFT then relaxed. One cell's values scatter about the glass's. The melts were cooled under a load, which was chosen to bring six trial glasses near their measured densities. So fast a quench leaves more disorder than a real glass has, and the composition may really crystallise or unmix. VASP then calculated the cells in r²SCAN+rVV10 at one k-point, without spin. A cell counts as relaxed if no force is over 0.15 eV/Å. A learned potential proposes how the ions follow a strain or a field, and directions in which it slides are pinned. That can leave one cell's modulus a fifth too high. The moduli are Voigt's averages, an upper bound. Neighbours are counted within 0.4 Å of the sum of their covalent radii but not across four-membered rings, and their means are over the atoms. The mean bond length averages each kind of bond's median. The formation energy is from the elements' crystals and molecules, whose runs had their own cutoff and k-meshes, with no correction. The electrons' responses are plain r²SCAN's. The spectrum is of independent electrons on a finer mesh, with the empty bands raised by HSE06's shift. Tauc's line is fitted where α is 100,000 to 400,000 per cm. The index is at 1550 nm, from that spectrum alone. The index leaves out the defects' absorption, below the Tauc gap or under 0.25 eV in r²SCAN. A nearly gapless cell's index can be a fifth from the others'.", "check_against_measurements": {"summary": "Against measurements on chalcogenide films and glasses, this method's mean error, and its root-mean-square error in a change, were: density 3% low and 4% (32 cases, and 1 with no value); Young's modulus 14% low and 20% (32 cases); index 7% high and 11% (18 cases); dielectric constant κ 4% high and 24% (8 cases, and 2 with no value); Tauc gap 22% low and 29% (27 cases). Over amorphous materials of all sorts, they were 1% high and 2% for 50 bond lengths, and 1% high and 13% for 53 coordination numbers. Between like materials the Tauc gap did no better than predicting no change. There were too few cases to judge dielectric constant κ. No formation energy or thermal conductivity was compared.", "properties": {"density": {"bar": "met", "least_change_taken_as_resolved": "10%"}, "Young's modulus": {"bar": "missed, with an error in a change of 20%, against a bar of 13% and 44% for predicting no change", "least_change_taken_as_resolved": "22%"}, "refractive index": {"bar": "missed, with an error in a change of 11%, against a bar of 3.5% and 22% for predicting no change", "least_change_taken_as_resolved": "13%"}, "mean bond length": {"bar": "missed, with an error in a change of 2.7% among films, against a bar of 2% and 22% for predicting no change", "least_change_taken_as_resolved": "4%"}, "mean coordination number": {"bar": "missed, with an error in a change of 13% (15% among films), against a bar of 10% and 69% for predicting no change", "least_change_taken_as_resolved": "17%"}}, "failed": {"Tauc gap, between like materials": "an error in a change of 29%, against a bar of 9% and 24% for predicting no change"}}, "atoms_in_the_cell": {"Ge": 29, "Si": 37, "Te": 34}, "density_g_per_cm3": 4.504, "youngs_modulus_gpa": 49.265, "mean_coordination": 3.32, "mean_bond_length_angstrom": 2.492, "formation_energy_ev_per_atom": 0.112, "bulk_modulus_gpa": 30.665, "shear_modulus_gpa": 19.99, "failures": [], "structure_from_the_learned_potential": {"cubic_cell_side_angstrom": 14.066, "positions_angstrom": {"Ge": [[9.07, 7.507, 8.367], [9.421, 7.586, 3.665], [2.518, 8.039, 5.831], [9.048, 13.497, 5.302], [4.368, 9.752, 12.139], [13.284, 7.631, 13.011], [0.344, 0.937, 3.482], [12.217, 3.976, 13.377], [13.114, 10.388, 10.728], [2.853, 12.384, 2.079], [5.087, 11.543, 1.431], [2.559, 12.208, 9.931], [5.912, 9.424, 4.38], [7.091, 6.598, 6.826], [1.196, 2.729, 8.933], [1.4, 1.812, 1.362], [12.301, 9.86, 13.014], [5.092, 8.017, 6.324], [12.161, 0.068, 2.955], [1.429, 4.286, 0.952], [4.981, 11.967, 13.042], [5.182, 9.486, 8.382], [1.337, 11.176, 0.426], [2.047, 5.008, 12.71], [3.567, 0.695, 1.446], [6.511, 13.624, 4.522], [6.599, 7.651, 0.46], [11.333, 5.95, 4.406], [2.576, 9.108, 13.712]], "Si": [[2.233, 13.505, 4.205], [13.064, 11.024, 0.956], [3.631, 13.407, 8.134], [6.869, 4.695, 9.963], [3.179, 12.306, 6.028], [5.469, 9.196, 2.012], [5.307, 6.096, 11.095], [3.239, 1.551, 11.401], [6.881, 12.908, 2.258], [0.052, 0.576, 13.845], [5.028, 2.625, 12.426], [11.223, 12.488, 4.399], [4.425, 4.834, 12.815], [1.487, 7.406, 12.419], [13.178, 4.732, 1.354], [1.193, 12.911, 12.827], [0.27, 12.46, 10.72], [11.909, 3.842, 3.109], [9.533, 1.385, 0.516], [6.089, 8.082, 12.071], [10.633, 1.878, 2.594], [3.285, 13.319, 11.941], [5.335, 5.514, 0.805], [1.878, 8.004, 10.152], [1.326, 3.026, 11.408], [11.373, 12.737, 8.361], [8.276, 9.733, 4.289], [7.38, 0.296, 0.474], [6.278, 11.291, 7.242], [13.026, 13.947, 9.454], [13.381, 2.177, 12.315], [3.321, 8.373, 1.784], [5.288, 11.641, 5.185], [13.445, 6.106, 7.114], [3.332, 9.916, 9.94], [5.528, 1.721, 0.442], [12.514, 13.289, 0.801]], "Te": [[13.405, 2.902, 4.906], [12.407, 5.739, 11.487], [6.473, 3.556, 1.927], [6.162, 13.387, 8.606], [0.342, 0.649, 7.524], [7.336, 12.868, 12.471], [11.767, 1.837, 10.41], [3.284, 5.863, 2.376], [12.653, 11.783, 6.398], [8.94, 2.007, 4.402], [7.614, 5.844, 4.345], [4.1, 1.192, 4.029], [3.743, 1.886, 8.853], [13.741, 7.011, 4.792], [9.653, 0.334, 7.734], [10.575, 13.501, 13.335], [9.223, 7.347, 0.935], [13.691, 8.041, 8.862], [7.065, 2.393, 10.998], [9.749, 9.46, 12.935], [1.424, 4.625, 7.147], [8.858, 11.325, 2.347], [6.27, 4.238, 7.567], [7.301, 9.136, 10.019], [12.928, 7.213, 1.469], [9.139, 5.602, 10.257], [11.048, 5.218, 6.951], [3.508, 6.234, 9.264], [9.651, 3.596, 13.356], [1.902, 10.371, 7.08], [8.706, 10.539, 6.68], [2.087, 9.529, 3.588], [12.21, 10.324, 3.262], [10.655, 10.876, 9.923]]}}, "structure_relaxed_by_dft": {"cubic_cell_side_angstrom": 14.026, "positions_angstrom": {"Ge": [[9.09, 7.485, 8.295], [9.403, 7.622, 3.63], [2.548, 7.965, 5.81], [9.004, 13.463, 5.319], [4.395, 9.709, 12.107], [13.201, 7.605, 12.913], [0.302, 0.973, 3.53], [12.159, 3.966, 13.376], [13.057, 10.334, 10.698], [2.908, 12.404, 2.048], [5.144, 11.501, 1.451], [2.534, 12.144, 9.887], [5.893, 9.419, 4.363], [7.103, 6.571, 6.763], [1.203, 2.756, 8.911], [1.397, 1.831, 1.404], [12.267, 9.86, 13.008], [5.111, 7.991, 6.313], [12.115, 0.088, 2.973], [1.403, 4.251, 0.927], [5.018, 11.92, 13.016], [5.198, 9.467, 8.348], [1.39, 11.16, 0.414], [2.044, 4.986, 12.669], [3.573, 0.754, 1.479], [6.481, 13.745, 4.642], [6.605, 7.613, 0.43], [11.295, 5.964, 4.325], [2.568, 9.071, 13.658]], "Si": [[2.211, 13.509, 4.189], [13.086, 11.022, 0.963], [3.628, 13.355, 8.089], [6.796, 4.667, 9.842], [3.131, 12.227, 5.988], [5.434, 9.118, 1.997], [5.266, 6.063, 11.021], [3.22, 1.522, 11.391], [6.902, 12.889, 2.362], [0.077, 0.598, 13.818], [5.037, 2.594, 12.388], [11.166, 12.42, 4.395], [4.419, 4.798, 12.76], [1.455, 7.386, 12.341], [13.148, 4.738, 1.387], [1.208, 12.897, 12.776], [0.246, 12.425, 10.709], [11.824, 3.836, 3.08], [9.503, 1.31, 0.523], [6.098, 8.018, 11.996], [10.565, 1.878, 2.578], [3.309, 13.253, 11.9], [5.341, 5.475, 0.78], [1.882, 7.96, 10.088], [1.291, 2.987, 11.398], [11.299, 12.724, 8.377], [8.263, 9.766, 4.284], [7.37, 0.232, 0.493], [6.251, 11.286, 7.2], [12.958, 13.915, 9.484], [13.316, 2.17, 12.314], [3.273, 8.293, 1.774], [5.27, 11.658, 5.134], [13.451, 6.082, 7.101], [3.349, 9.863, 9.913], [5.542, 1.695, 0.442], [12.508, 13.279, 0.824]], "Te": [[13.11, 2.811, 5.012], [12.351, 5.668, 11.423], [6.517, 3.529, 1.908], [6.192, 13.434, 8.501], [0.314, 0.67, 7.539], [7.321, 12.869, 12.355], [11.678, 1.832, 10.434], [3.304, 5.77, 2.396], [12.602, 11.764, 6.452], [8.887, 2.053, 4.399], [7.528, 5.898, 4.207], [3.986, 1.343, 4.033], [3.74, 1.875, 8.861], [13.712, 7.0, 4.753], [9.661, 0.435, 7.713], [10.543, 13.327, 13.337], [9.268, 7.233, 0.864], [13.595, 7.988, 8.901], [7.034, 2.364, 10.901], [9.655, 9.463, 13.141], [1.454, 4.545, 7.028], [8.95, 11.371, 2.395], [6.277, 4.178, 7.42], [7.322, 9.092, 9.986], [12.909, 7.212, 1.424], [9.085, 5.528, 10.15], [11.013, 5.224, 6.867], [3.459, 6.132, 9.203], [9.594, 3.543, 13.349], [1.758, 10.322, 6.986], [8.696, 10.519, 6.701], [2.133, 9.507, 3.606], [12.324, 10.304, 3.292], [10.576, 10.856, 9.915]]}}, "run_times": ["melt and quench on a learned NEP in LAMMPS, and an anneal on PET-MAD-S 1.6, 6 runs (100 atoms): 1,169 to 1,263 s each on 4 vCPUs (AMD EPYC).", "r²SCAN+rVV10 relaxation in VASP, 6 runs (100 atoms): 442 to 1,996 s each on 16 vCPUs (AMD EPYC, Intel Xeon).", "r²SCAN response to a field in VASP, 4 runs (100 atoms): 1,467 to 3,637 s each on 16 vCPUs (AMD EPYC, Intel Xeon).", "r²SCAN+rVV10 force constants in VASP, 4 runs (100 atoms): 405 to 620 s each on 16 vCPUs (AMD EPYC, Intel Xeon).", "r²SCAN+rVV10 elastic constants in VASP, 6 runs (100 atoms): 855 to 1,160 s each on 16 vCPUs (AMD EPYC, Intel Xeon).", "HSE06 levels in VASP, 4 runs (100 atoms): 125 to 208 s each on 16 vCPUs (AMD EPYC, Intel Xeon).", "r²SCAN optical spectrum in VASP, 4 runs (100 atoms): 468 to 881 s each on 16 vCPUs (AMD EPYC, Intel Xeon)."]}